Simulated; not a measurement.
{"formula": "Bi2Ge2Te5", "space_group": "R3m", "property": "electric field gradients and quadrupole couplings", "method": {"name": "r²SCAN+rVV10", "program": "dft", "known_error": "In our tests on 74 crystals, 83 quadrupole couplings of various elements lay typically 10% from the measured ones, and within 25% four times in five, though small ones can be far off."}, "notes": ["The gradients are for atoms at rest. Vzz is the tensor's principal value of largest size. A coupling is the size of eQVzz/h, for the isotope's tabulated quadrupole moment Q (Stone, IAEA, INDC(NDS)-0833, 2021, and for Bi arXiv:2503.19488). A site's number counts its element's sites in the structure's order. The gradients are calculated with harder PAW data than usual, which can change the gradients at elements other than Bi by about a tenth.", "Spin–orbit coupling is left out, which can move the gradients at and beside Bi and Te. In our tests it moved some heavy elements' by next to nothing, and Bi's in Bi₂Se₃ by over half.", "The remaining notes are on the crystal's structure and ground state.", "Without spin–orbit coupling, the gap in r²SCAN+rVV10 of a compound of Pb, Bi or Po can be far wider than the real one, as it is in PbTe and Bi₂Te₃.", "With spin–orbit coupling a gap in r²SCAN+rVV10 is usually too narrow, so it needn't be nearer the real one than the gap without."], "caution": "The crystal's structure or ground state is in some doubt; see the notes after the results.", "values": {"sites": {"Bi1": {"Vzz_1e21_V_per_m2": 7.17, "asymmetry": 0.0, "Vzz_axis": "along c", "isotope": "209Bi", "quadrupole_coupling_size_MHz": 73.1, "highest_NQR_line_MHz": 12.2}, "Bi2": {"Vzz_1e21_V_per_m2": 2.96, "asymmetry": 0.0, "Vzz_axis": "along c", "isotope": "209Bi", "quadrupole_coupling_size_MHz": 30.2, "highest_NQR_line_MHz": 5.03}, "Ge1": {"Vzz_1e21_V_per_m2": -2.44, "asymmetry": 0.0, "isotope": "73Ge", "quadrupole_coupling_size_MHz": 11.5, "highest_NQR_line_MHz": 1.92}, "Ge2": {"Vzz_1e21_V_per_m2": -1.93, "asymmetry": 0.0, "isotope": "73Ge", "quadrupole_coupling_size_MHz": 9.15, "highest_NQR_line_MHz": 1.53}, "Te1": {"Vzz_1e21_V_per_m2": 0.022, "asymmetry": 0.0}, "Te2": {"Vzz_1e21_V_per_m2": 4.56, "asymmetry": 0.0}, "Te3": {"Vzz_1e21_V_per_m2": -18.1, "asymmetry": 0.0}, "Te4": {"Vzz_1e21_V_per_m2": 16.1, "asymmetry": 0.0}, "Te5": {"Vzz_1e21_V_per_m2": -12.6, "asymmetry": 0.0}}}, "structure": {"cell": {"a": 4.264, "c": 54.364}, "sites": [["Bi", "3a", 0, 0, 0], ["Bi", "3a", 0, 0, 0.4108], ["Ge", "3a", 0, 0, 0.1944], ["Ge", "3a", 0, 0, 0.5936], ["Te", "3a", 0, 0, 0.1099], ["Te", "3a", 0, 0, 0.2999], ["Te", "3a", 0, 0, 0.5025], ["Te", "3a", 0, 0, 0.7045], ["Te", "3a", 0, 0, 0.9013]], "relaxed_in": "r²SCAN+rVV10", "starting_structure": "a calculated one from the Alexandria database"}, "ground_state": {"method": "r²SCAN+rVV10", "program": "dft", "energy_above_hull_meV_per_atom": 48, "magnetic_order": "none"}, "notes_on_the_results": {"notes": ["By Löwdin's projections, Bi1's p orbital along the axis of Vzz holds 0.87 electrons, and the two across it 0.89 each on average; Bi2's p orbital along the axis of Vzz holds 0.87 electrons, and the two across it 0.89 each on average. These counts move charge from anions to cations, so they compare only between sites with like neighbours, and to about 0.03 electron. In our tests an imbalance of under 0.2 electron followed the gradient poorly.", "The remaining notes are on the crystal's structure and ground state.", "Another structure of this formula, one from the Materials Project in space group P-3m1, lies 12 meV per atom below the crystal."]}, "run_times": {"this_property": ["r²SCAN+rVV10 single point with electric field gradients (9 atoms, 169 k-points, 800 eV cutoff): 76 s on 4 vCPUs (AMD EPYC).", "r²SCAN+rVV10 single point (9 atoms, 169 k-points): 39 s on 4 vCPUs (AMD EPYC).", "Together these used 7.7 vCPU-minutes."]}}